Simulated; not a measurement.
{"formula": "TaS2", "space_group": "P6_3/mmc", "property": "phonon-limited electrical resistivity", "method": {"name": "An attempt at harmonic phonons and their coupling to the electrons by linear response in r²SCAN, without spin–orbit coupling", "program": "dft", "known_error": "In our tests, several metals that have been made had an imaginary phonon in PBEsol, and of the 48 that didn't, three had one in r²SCAN."}, "notes": ["The run wasn't on the structure given, but on the one to which it relaxes again in r²SCAN without dispersion forces or moments.", "The remaining notes are on the crystal's structure and ground state.", "The magnetic orders were compared without spin–orbit coupling, which is strong on Ta, and can change which is lowest."], "caution": "The crystal's structure or ground state is in some doubt; see the notes after the results.", "values": {"resistivity_300K_microohm_cm": null}, "structure": {"cell": {"a": 3.328, "c": 12.2}, "sites": [["Ta", "2b", 0, 0, 0.25], ["S", "4f", "1/3", "2/3", 0.1226]], "relaxed_in": "r²SCAN+rVV10", "starting_structure": "a measured one from the Crystallography Open Database"}, "measured": ["The measured resistivity is 2200 μΩ cm, along c, at 300 K, on a single crystal (quoted by Klemm, arXiv:1505.06384, 2015).", "The measured resistivity is 150 μΩ cm, in the basal plane, at 300 K, on a single crystal (quoted by Klemm, arXiv:1505.06384, 2015).", "A measured resistivity includes scattering by defects, and in a magnet by spins."], "ground_state": {"method": "r²SCAN+rVV10", "program": "dft", "energy_above_hull_meV_per_atom": 0, "magnetic_order": "ferromagnetic", "kind_of_order_is_decided_in_this_method": false}, "notes_on_the_results": {"notes": ["No value is given. The ground state has moments, which a run in PBEsol didn't keep, and this calculation is of the crystal without them.", "In r²SCAN it has an imaginary harmonic phonon, of 7.1i meV at q = (0.5, 0, 0) in the reciprocal axes of the cell that is given. The crystal may distort, or be held by its atoms' own motion, or the functional may be wrong. In that phonon, Ta has 64% of the atoms' mean square displacement and S 36%. That displacement is 72% in the plane of a and b and 28% along c. Of the mean square motion between Ta and its nearest neighbours (S), 4% is along the bonds and the rest across them. The run stops at the first phonon past about 2.5i meV, so any that it hadn't reached may be more strongly imaginary.", "The remaining notes are on the crystal's structure and ground state.", "The magnetic order is undecided, since the lowest states are too close to rank with confidence. DFT often gives a metal weak moments that the real one lacks, so this one's may not be real.", "Spin–orbit coupling takes the ground state's largest spin moment from 0.31 to 0.17 μB."]}, "run_times": {"this_property": ["r²SCAN single point (6 atoms, 98 k-points): 6 s on 4 vCPUs (AMD EPYC).", "r²SCAN relaxation (6 atoms, 363 k-points, 5 steps): 9 s on 4 vCPUs (AMD EPYC).", "r²SCAN relaxation (6 atoms, 900 k-points, 4 steps): 7 s on 16 vCPUs (AMD EPYC).", "r²SCAN DFPT electron–phonon coupling with its ground state, Boltzmann resistivity and Eliashberg equations, stopped early after an imaginary phonon (6 atoms, 432 k-points, 16-point q-mesh): 5.0 min on 16 vCPUs (AMD EPYC).", "Together these used 83 vCPU-minutes."]}}